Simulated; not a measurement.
{"formula": "YPd2Zn3", "space_group": "P6/mmm", "property": "electric field gradients and quadrupole couplings", "method": {"name": "r²SCAN", "program": "dft", "known_error": "In our tests on 74 crystals, 83 quadrupole couplings of various elements lay typically 10% from the measured ones, and within 25% four times in five, though small ones can be far off."}, "notes": ["The gradients are for atoms at rest. Vzz is the tensor's principal value of largest size. A coupling is the size of eQVzz/h, for the isotope's tabulated quadrupole moment Q (Stone, IAEA, INDC(NDS)-0833, 2021)."], "caution": "Some of these results are doubtful; see the notes after them.", "values": {"sites": {"Y": {"Vzz_1e21_V_per_m2": 10.2, "asymmetry": 0.0}, "Pd": {"Vzz_1e21_V_per_m2": null}, "Zn": {"Vzz_1e21_V_per_m2": 5.71, "asymmetry": 0.74, "Vzz_axis": "at right angles to c", "isotope": "67Zn", "quadrupole_coupling_size_MHz": 16.9, "highest_NQR_line_MHz": 4.65}}}, "structure": {"cell": {"a": 5.218, "c": 4.302}, "sites": [["Y", "1a", 0, 0, 0], ["Pd", "2c", "1/3", "2/3", 0], ["Zn", "3g", 0.5, 0, 0.5]], "relaxed_in": "r²SCAN", "starting_structure": "a calculated one from the Open Quantum Materials Database"}, "ground_state": {"method": "r²SCAN", "program": "dft", "energy_above_hull_meV_per_atom": 0, "magnetic_order": "none"}, "notes_on_the_results": {"notes": ["In 10²¹ V/m², Vzz comes out as −0.21 (asymmetry 0.00) at Pd. That isn't given as a value, since it changes much with the k-points.", "At Y, a coarser mesh of k-points may change the gradient by up to a quarter, or by 0.04 × 10²¹ V/m² where it is small."]}, "run_times": {"this_property": ["r²SCAN single point with electric field gradients, 2 runs (6 atoms): 18 s (2,160 k-points) and 32 s (4,864 k-points) on 4 vCPUs (AMD EPYC)."]}}